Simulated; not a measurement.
{"formula": "NaInW2O8", "space_group": "P2/c", "property": "orbital make-up of the electronic states", "method": {"name": "r²SCAN, with Löwdin's projections of the states", "program": "our DFT code", "known_error": "In our tests on 61 crystals, our DFT code and VASP agreed within 0.05 eV on a centre and 1 point on a share nine times in ten, but another choice of orbitals often changes a share by 10 to 60% of itself, and typically moves a centre by 0.1 eV, or by 0.3 for an early metal's d and 0.7 for a metal's p."}, "notes": ["Our DFT code projects the states on free atoms' orbitals, made orthogonal by Löwdin's method, and our own script averages over energy, so counts and shares are approximate.", "A shell's centre is the mean energy of the middle 80% of its filled states, over all its element's atoms, and its marks are the means around their 10% and 90% points. Its count includes its share of the bonds, so a formally empty shell has one too.", "What a shell has below the lowest energy that is counted, as in the 2s bands of N, O and F, is left out, so its count can be short.", "Energies are from the valence-band top, and states are counted down to −12 eV, or −17 for In 5s. A shell may have gaps between its marks, so its centre is a mean and needn't be a level. Weight in a distant band can pull a mark far out, and the centre too.", "The shares of the highest filled and the lowest empty state are means over any states that are degenerate with them. Those within 0.3 eV can differ, since a flatter band nearby can outweigh that state.", "The rest of the states lies in shells that aren't named, such as most elements' outer s, or in no orbital, as between the atoms. Most metals' empty p shells aren't projected on, so their neighbours' counts and shares take in part of that weight.", "These states are calculated without spin–orbit coupling, which would split In 5p and W 5d.", "The remaining notes are on the crystal's structure and ground state.", "In a wide-gap oxide of Ti, V, Nb, Ta, Mo or W, the gap in r²SCAN is typically 0 to 15% below the measured edge of absorption, by our tests."], "structure": {"cell": {"a": 10.077, "b": 5.835, "c": 5.037, "beta": 90.96}, "sites": [["Na", "2e", 0, 0.1829, 0.25], ["In", "2f", 0.5, 0.1859, 0.25], ["W", "4g", 0.2545, 0.3213, 0.7529], ["O", "4g", 0.1405, 0.1298, 0.621], ["O", "4g", 0.1652, 0.4063, 0.059], ["O", "4g", 0.3663, 0.3949, 0.4506], ["O", "4g", 0.3823, 0.1237, 0.8959]], "relaxed_in": "r²SCAN", "starting_structure": "a measured one from the Crystallography Open Database"}, "values": {"filled_shells": {"In 5s": {"electrons_per_atom": 0.5, "centre_eV": -5.04, "lower_mark_eV": -6.0, "upper_mark_eV": -2.1}, "In 5p": {"electrons_per_atom": 0.7, "centre_eV": -3.5, "lower_mark_eV": -5.3, "upper_mark_eV": -1.2}, "W 5d": {"electrons_per_atom": 3.0, "centre_eV": -3.82, "lower_mark_eV": -5.3, "upper_mark_eV": -2.0}, "O 2p": {"electrons_per_atom": 4.8, "centre_eV": -2.17, "lower_mark_eV": -4.7, "upper_mark_eV": -0.4}}, "shares_within_0.3_eV_of_the_valence_band_top_percent": {"O 2p": 97, "W 5d": 1, "the rest": 2}, "shares_within_0.3_eV_of_the_conduction_band_bottom_percent": {"W 5d": 65, "O 2p": 23, "In 5s": 7, "In 5p": 1, "the rest": 4}, "shares_of_the_highest_filled_state_percent": {"O 2p": 98, "the rest": 2}, "shares_of_the_lowest_empty_state_percent": {"W 5d": 69, "O 2p": 21, "In 5s": 5, "In 5p": 1, "the rest": 4}}, "ground_state": {"method": "r²SCAN", "program": "our DFT code", "energy_above_hull_meV_per_atom": 0, "magnetic_order": "none"}, "run_times": {"this_property": ["Our DFT code, r²SCAN single point with density of states (24 atoms, 75 k-points, 660-point k-mesh for the density of states): 57 s on 16 vCPUs (AMD EPYC)."]}}